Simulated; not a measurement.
{"formula": "Ni5Zn4Al", "space_group": "P4/mmm", "property": "optical response and colour of a metal", "method": {"name": "r²SCAN", "program": "dft", "known_error": "In our tests on 21 metals, its reflectance near 633 nm missed the measured one by 4 percentage points in the median, but by 19 to 28 in copper, TiN and AuAl₂, and in an earlier test by 38 in VN."}, "notes": ["The spectrum is that of independent particles, without local fields or spin–orbit coupling. The free electrons' damping isn't calculated, but taken as 0.1 eV. The transitions between bands are smeared by 0.1 eV, and their lifetimes, which would smooth peaks and dips, are left out.", "A reflectance is a flat surface's at normal incidence, and the colour is that of its mirror reflection in daylight. They and ε are means over polarisations. The film is free-standing and has that mean ε, and the sunlight is AM1.5G. The sphere is far smaller than the wavelength, and a value for a range is a mean over photon energy.", "The lowest plasmon is taken as the first energy at which ε₁ rises through zero with an ε₂ under 2, or under 5 if that zero is sharp. The strongest peak of energy loss can lie far higher. Over 8 eV ε₁ often grazes zero, so the plasmon can be many eV wide, and another zero could have counted. Its energy hasn't been tested against measurement."], "structure": {"cell": {"a": 2.716, "c": 15.744}, "sites": [["Ni", "1a", 0, 0, 0], ["Ni", "2g", 0, 0, 0.2002], ["Ni", "2g", 0, 0, 0.4028], ["Zn", "2h", 0.5, 0.5, 0.0999], ["Zn", "2h", 0.5, 0.5, 0.2999], ["Al", "1d", 0.5, 0.5, 0.5]], "relaxed_in": "r²SCAN", "starting_structure": "a calculated one from the Alexandria database"}, "values": {"unscreened_plasma_energy_of_free_electrons_eV": 5.94, "least_unscreened_plasma_energy_over_polarisations_eV": 5.06, "polarisation_of_plasmon_and_onset": "along c", "lowest_plasmon_eV": 15.5, "interband_onset_eV": null, "reflectance_percent": {"450 nm": 40, "550 nm": 55, "633 nm": 62, "650 nm": 63}, "permittivity_at_633_nm": {"ε1": -8.0, "ε2": 14}, "interband_ε2": {"0.5 eV": 38, "0.75 eV": 22, "1 eV": 18, "1.25 eV": 18, "1.5 eV": 17, "2 eV": 12, "3 eV": 6.7, "5 eV": 7.9}, "plasmonic_quality_−ε1/ε2_at_633_nm": 0.59, "colour_CIELAB": {"L*": 79, "a*": 0, "b*": 16, "C*": 16}, "sunlight_absorbed_by_an_opaque_piece_percent": 37, "daylight_through_a_10_nm_film_percent": 37, "width_of_hyperbolic_range_eV": 0.0, "absorption_of_a_small_sphere_in_water_um2_per_um3": {"400 to 700 nm": 26, "700 to 1350 nm": 5.6}, "mean_interband_ε2_from_800_to_2500_nm": 21}, "ground_state": {"method": "r²SCAN", "program": "dft", "energy_above_hull_meV_per_atom": 3, "magnetic_order": "none"}, "notes_on_the_results": {"notes": ["The free electrons' plasma energy is 5.94 eV (5.1 across c and 7.4 along c). The plasmon is given for light polarised along c, where the crystal conducts best. That polarisation's ε₁ first rises through zero at 3.02 eV, but with an ε₂ of 6.8 that is too damped to count as a plasmon. The lowest zero that is sharp, or has little loss, is the plasmon at 15.50 eV.", "Up to 8 eV, the mean ε₂ of the transitions between bands has a local peak of 16 at 4.0 eV. For light polarised along c, the ε₂ of the transitions between bands is already over 1 at 0.3 eV, the lowest energy that is looked at, so no onset is given. A clear window, in which it stays under 1 just above the plasmon, is looked for only where the plasmon lies under 5 eV.", "At 633 nm, depending on the polarisation, it reflects 59% across c and 69% along c, a contrast of 9 points by the unrounded values.", "Between 0.5 and 5 eV, a small sphere of it in water absorbs with its most prominent peak at 2.80 eV, where its cross-section for each volume is 36 μm² per μm³ and ε is −2.6 + 7.1i for the polarisation that absorbs most. By 5 eV that cross-section has risen further, to 66. The sphere's plasmon needs ε₁ near −3.5 and a small ε₂.", "From 2.75 eV to 3.01 eV, ε₁ is negative for one polarisation and positive for another, and that is the widest of several such stretches. But to count as hyperbolic it has to be larger in size than ε₂ in both, and no such range is 0.05 eV wide. Within that stretch it comes nearest at 2.91 eV, where ε is 1.4 + 6.8i across c and −1.4 + 6.7i along c."]}, "run_times": {"this_property": ["r²SCAN single point with independent-particle optics (10 atoms, 484 k-points, 242-point k-mesh for the optics, 137 bands, k·p interpolation between the k-points): 2.2 min on 4 vCPUs (AMD EPYC)."]}}